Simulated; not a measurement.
{"formula": "Ba2GeO2S2", "space_group": "P2_1/m", "property": "large polarons", "method": {"name": "r²SCAN, by Fröhlich's model and Feynman's solution of it, from the band masses, the Born charges and the vibrations at Γ", "program": "dft", "known_error": "In our tests on six simple semiconductors and halides, the electrons' coupling lay within 20% of the value that follows from measurements in five (listed by Devreese, arXiv:cond-mat/0004497) and was half of it in CuCl (whose measured phonon we took from memory), and holes, edges of d or f bands and compounds of Pb, Bi or Po weren't tested."}, "notes": ["Masses are in electron masses, at the polar phonons' energy from each band edge, and α is the Fröhlich coupling. The model leaves out short-range forces, which can trap a carrier whatever its α.", "Here k is in the reciprocal vectors of the cell that is given.", "The remaining notes are on the crystal's structure and ground state.", "The gap in r²SCAN is typically 20 to 30% too narrow, by our tests."], "values": {"electron_frohlich_coupling": 2.69, "electron_polaron_binding_meV": 95, "electron_polaron_mass_m_e": 1.1, "hole_frohlich_coupling": 4.69, "hole_polaron_binding_meV": 173, "hole_polaron_mass_m_e": null, "mean_longitudinal_polar_phonon_meV": 34}, "structure": {"cell": {"a": 6.651, "b": 6.207, "c": 8.037, "beta": 107.91}, "sites": [["Ba", "2e", 0.1878, 0.25, 0.0347], ["Ba", "2e", 0.2089, 0.25, 0.5516], ["Ge", "2e", 0.7728, 0.25, 0.1984], ["O", "4f", 0.0546, 0.5249, 0.7537], ["S", "2e", 0.5955, 0.25, 0.3875], ["S", "2e", 0.6207, 0.25, 0.914]], "relaxed_in": "r²SCAN", "starting_structure": "a calculated one from the Open Quantum Materials Database"}, "ground_state": {"method": "r²SCAN", "program": "dft", "energy_above_hull_meV_per_atom": 16, "magnetic_order": "none"}, "notes_on_the_results": {"notes": ["ε∞ is 4.00 and ε₀ is 11.2, and 1/ε∞ − 1/ε₀, as a mean over directions, is 0.161. The longitudinal polar modes that screen most lie between 21 and 58 meV.", "Electrons, at the zone-boundary point k = (0.5, 0, 0): the conductivity mass is 0.61, and α uses ⟨√m⟩² = 0.65. Summed over the polar modes, α is 2.69, and with a mean phonon of 34 meV the length √(ħ/2mω) is 13.0 Å. The polaron is bound by 95.3 meV, and its mass is 1.1. By direction and band, the masses run from about 0.37 to 1.2 or more, so one mass stands for them only roughly.", "Holes, at Γ: the conductivity mass is 1.3, and α uses ⟨√m⟩² = 2.0. Summed over the polar modes, α is 4.69, and with a mean phonon of 34 meV the length √(ħ/2mω) is 7.4 Å. The polaron is bound by 173 meV, and its mass is 46. With the band's anisotropy, the coupling is taken to add to the polaron's mass as α = 8.22 would in a round band. By direction and band, the masses run from about 0.42 to 16 or more, so one mass stands for them only roughly. The polaron's mass counts as no value, since at so strong a coupling it rises steeply with any error in α, and the carrier may trap itself. At the zone-boundary point k = (0.5, 0, 0) the valence bands are within 0.03 eV of this edge, which a parabola with that conductivity mass wouldn't be, so the holes' values are rough."]}, "run_times": {"this_property": ["r²SCAN DFPT Γ-point phonons, permittivity and Born charges with their ground state (14 atoms, 30 k-points, further k-points of its own for the field's response): 28 s on 16 vCPUs (AMD EPYC).", "r²SCAN single point with band energies, 2 runs (14 atoms, 30 k-points, bands at 105 k-points): 19 to 33 s each on 16 vCPUs (Intel Xeon).", "Together these used 21 vCPU-minutes."]}}